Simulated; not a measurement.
{"formula": "AlGeTe3", "space_group": "P-31m", "property": "large polarons", "method": {"name": "r²SCAN+rVV10, by Fröhlich's model and Feynman's solution of it, from the band masses, the Born charges and the vibrations at Γ, with the response to a field in r²SCAN", "program": "dft", "known_error": "In our tests on six simple semiconductors and halides, the electrons' coupling lay within 20% of the value that follows from measurements in five (listed by Devreese, arXiv:cond-mat/0004497) and was half of it in CuCl (whose measured phonon we took from memory), and holes, edges of d or f bands and compounds of Pb, Bi or Po weren't tested."}, "notes": ["Spin–orbit coupling is left out. Where an edge is made of the levels of Te, other than s levels, it can change that carrier's mass severalfold, and the other values change with the mass.", "Masses are in electron masses, at the polar phonons' energy from each band edge, and α is the Fröhlich coupling. The model leaves out short-range forces, which can trap a carrier whatever its α.", "Here k is in the reciprocal vectors of the cell that is given.", "The remaining notes are on the crystal's structure and ground state.", "The gap in r²SCAN+rVV10 is typically 20 to 30% too narrow, by our tests.", "With spin–orbit coupling a gap in r²SCAN+rVV10 is usually too narrow, so it needn't be nearer the real one than the gap without."], "caution": "Some of these results are doubtful; see the notes after them.", "structure": {"cell": {"a": 6.935, "c": 7.166}, "sites": [["Al", "2c", "1/3", "2/3", 0], ["Ge", "2e", 0, 0, 0.1662], ["Te", "6k", 0.3623, 0, 0.2469]], "relaxed_in": "r²SCAN+rVV10", "starting_structure": "a calculated one, made by putting other elements into a structure from the Materials Project or the Crystallography Open Database and relaxing it with the learned potential PET-OMat"}, "values": {"electron_frohlich_coupling": null, "electron_polaron_binding_meV": null, "electron_polaron_mass_m_e": null, "hole_frohlich_coupling": null, "hole_polaron_binding_meV": null, "hole_polaron_mass_m_e": null, "mean_longitudinal_polar_phonon_meV": 29}, "ground_state": {"method": "r²SCAN+rVV10", "program": "dft", "energy_above_hull_meV_per_atom": 0, "magnetic_order": "none"}, "notes_on_the_results": {"notes": ["ε∞ is 10.48 and ε₀ is 14.1, and 1/ε∞ − 1/ε₀, as a mean over directions, is 0.0229. The longitudinal polar modes that screen most lie at about 29 meV.", "Electrons, at Γ: the conductivity mass is 0.39, and α uses ⟨√m⟩² = 0.38. Summed over the polar modes, α is 0.31, and with a mean phonon of 29 meV the length √(ħ/2mω) is 18.5 Å. The polaron is bound by 9.0 meV, and its mass is 0.41. None of these numbers for the electrons counts as a value, since in r²SCAN+rVV10 another valley at a point near k = (0.33, 0.33, 0.19), or a flat stretch of the band, lies within 0.05 eV of their edge, and the model leaves that out.", "Holes, at a point near k = (0.06, 0.06, 0.28): the conductivity mass is 0.33, and α uses ⟨√m⟩² = 0.49. Summed over the polar modes, α is 0.33, and with a mean phonon of 29 meV the length √(ħ/2mω) is 16.4 Å. The polaron is bound by 9.8 meV, and its mass is 0.36. With the band's anisotropy, the coupling is taken to add to the polaron's mass as α = 0.53 would in a round band. By direction and band, the masses run from about 0.13 to 4.1 or more, so one mass stands for them only roughly. None of these numbers for the holes counts as a value, since in r²SCAN+rVV10 another valley at a point near k = (0.22, 0.21, 0.14), or a flat stretch of the band, lies within 0.05 eV of their edge, and the model leaves that out.", "With so narrow a calculated gap, ε∞ and a light band's mass can be far off, and the polarons' values with them."]}, "run_times": {"this_property": ["r²SCAN+rVV10 finite-difference Γ-point phonons with their ground state (10 atoms, 96 k-points): 4.0 min on 4 vCPUs (Intel Xeon Platinum 8488C).", "r²SCAN DFPT permittivity and Born charges with their ground state (10 atoms, 96 k-points, 375-point k-mesh for the density and further k-points of its own for the field's response): 4.2 min on 4 vCPUs (Intel Xeon 6975P-C).", "r²SCAN+rVV10 single point with band energies, 2 runs (10 atoms, 4×4×4 k-mesh): 8 s (bands at 56 k-points) and 13 s (bands at 197 k-points) on 16 vCPUs (Intel Xeon).", "r²SCAN+rVV10 single point with band energies, 4 runs (10 atoms, 4×4×4 k-mesh): from 10 s (bands at 1 k-point) to 20 s (bands at 21 k-points) on 4 vCPUs (Intel Xeon), summing to 59 s.", "Together these used 42 vCPU-minutes."]}}